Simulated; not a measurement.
{"formula": "AgIn2S3Cl", "space_group": "R-3m", "property": "spin–orbit splittings at the band edges", "method": {"name": "r²SCAN with spin–orbit coupling", "program": "dft", "known_error": "In our tests on 11 semiconductors with no atom heavier than tellurium, r²SCAN's split-off energies were typically 5% under the measured ones (in Carrier and Wei, arXiv:cond-mat/0403409), while its gaps are usually too narrow, and its spin splittings have had only one test against measurement (Sakano et al., arXiv:1205.3005)."}, "notes": ["The bands, and so the gap, were made self-consistent with spin–orbit coupling, with no atom moved.", "The crystal has an inversion, which with time reversal keeps every level twofold, so no band's spins are split.", "The remaining notes are on the crystal's structure and ground state.", "r²SCAN puts Cu's and Ag's filled d levels too high, so such a compound's gap is typically 0.6 to 1.1 eV too narrow, and can close."], "values": {"r²SCAN_gap_without_the_coupling_eV": 1.4, "r²SCAN_gap_with_the_coupling_eV": 1.36, "valence_top_at": "Γ", "conduction_bottom_at": "Γ", "valence_spin_splitting_meV": 0, "valence_spin_splitting_coefficient_α_eV_Å": 0, "conduction_spin_splitting_meV": 0, "conduction_spin_splitting_coefficient_α_eV_Å": 0}, "structure": {"cell": {"a": 7.816, "c": 18.511}, "sites": [["Ag", "6c", 0, 0, 0.4152], ["In", "3a", 0, 0, 0], ["In", "9d", 0.5, 0, 0.5], ["S", "18h", 0.1506, 0.8494, 0.0903], ["Cl", "6c", 0, 0, 0.2542]], "relaxed_in": "r²SCAN", "starting_structure": "a calculated one from the Materials Project"}, "ground_state": {"method": "r²SCAN", "program": "dft", "energy_above_hull_meV_per_atom": 0, "magnetic_order": "none"}, "notes_on_the_results": {"notes": ["Without the coupling, neither edge is a threefold level that lies clear of the other bands, so no split-off energy is given."]}, "run_times": {"this_property": ["r²SCAN+SOC single point with band energies (14 atoms, 3×3×3 k-mesh, with a search for the band edges over many further k-points): 8 s on 16 vCPUs (AMD EPYC)."]}}